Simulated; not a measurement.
{"formula": "C10H10N4O2S2", "space_group": "P-1", "property": "effective masses", "method": {"name": "r²SCAN+rVV10 without spin–orbit coupling or phonons, as the bare bands' conductivity masses, averaged over each edge's carriers at 300 K", "program": "The DFT code and BoltzTraP2 26.3.1"}, "notes": ["A carrier's mass is the harmonic mean over directions.", "The distance to the next band is the least at one k-point, among the states within 0.1 eV of the edge.", "A density-of-states mass gives the effective density of states at 300 K, and can lie under the conductivity mass where a band isn't parabolic.", "Values are capped at 50 mₑ. A heavier mass is only rough, and the interpolation's noise can make it far too light.", "Coordinates of k are in the reciprocal axes of the conventional cell.", "The remaining notes are on the crystal's structure and ground state.", "In a crystal of molecules, the gap in r²SCAN+rVV10 was typically 35 to 45% narrower than by G₀W₀ in our tests."], "structure": {"cell": {"a": 6.908, "b": 8.23, "c": 10.885, "alpha": 74.77, "beta": 80.57, "gamma": 86.23}, "sites": [["C", "2i", 0.1366, 0.1625, 0.3547], ["C", "2i", 0.1568, 0.0129, 0.1762], ["C", "2i", 0.1731, 0.8389, 0.2043], ["C", "2i", 0.2105, 0.1163, 0.0516], ["C", "2i", 0.2447, 0.7622, 0.1061], ["C", "2i", 0.2479, 0.4155, 0.8597], ["C", "2i", 0.2777, 0.0364, 0.9537], ["C", "2i", 0.2936, 0.8618, 0.9812], ["C", "2i", 0.2927, 0.431, 0.4809], ["C", "2i", 0.363, 0.2496, 0.5028], ["H", "2i", 0.1295, 0.7655, 0.3022], ["H", "2i", 0.1098, 0.5728, 0.5579], ["H", "2i", 0.1461, 0.3697, 0.8106], ["H", "2i", 0.2599, 0.6262, 0.1271], ["H", "2i", 0.2292, 0.5517, 0.8427], ["H", "2i", 0.2718, 0.1668, 0.5828], ["H", "2i", 0.3193, 0.1099, 0.8556], ["H", "2i", 0.3468, 0.8035, 0.9033], ["H", "2i", 0.399, 0.3852, 0.8241], ["H", "2i", 0.5138, 0.242, 0.5226], ["O", "2i", 0.1553, 0.4533, 0.5761], ["O", "2i", 0.3559, 0.543, 0.3889], ["N", "2i", 0.0148, 0.7809, 0.5739], ["N", "2i", 0.064, 0.0885, 0.2755], ["N", "2i", 0.1351, 0.9005, 0.7003], ["N", "2i", 0.1782, 0.8238, 0.611], ["S", "2i", 0.1876, 0.3345, 0.0309], ["S", "2i", 0.3834, 0.1721, 0.3604]], "relaxed_in": "r²SCAN+rVV10", "starting_structure": "a measured one from the Crystallography Open Database"}, "values": {"electron_mass_mₑ": 6.5, "electron_masses_by_direction_mₑ": {"at 19° from [111]": 4.0, "at 14° from [1−10]": 6.7, "at 14° from [11−1]": 16}, "electron_density_of_states_mass_mₑ": 5.4, "effective_density_of_conduction_states_at_300_K_per_cm3": 3.1e+20, "conduction_bottom_at": "zone-boundary point k = (0, 0.5, 0.5)", "distance_to_the_next_conduction_band_eV": 0.03, "hole_mass_mₑ": 5.6, "hole_masses_by_direction_mₑ": {"at 7° from b": 2.3, "at 10° from a": 11, "normal to the ab plane": "over 50"}, "hole_density_of_states_mass_mₑ": 5.7, "effective_density_of_valence_states_at_300_K_per_cm3": 3.4e+20, "valence_top_at": "zone-boundary point k = (0, 0, 0.5)", "distance_to_the_next_valence_band_eV": 0.23}, "ground_state": {"method": "r²SCAN+rVV10", "program": "dft", "energy_above_hull_meV_per_atom": 277, "magnetic_order": "none"}, "notes_on_the_results": {"notes": ["Holes, whose edge lies at the zone-boundary point k = (0, 0, 0.5): 2.26 mₑ at 7° from b, 11.2 at 10° from a and 260 normal to the ab plane, with a harmonic mean of 5.60. Their density-of-states mass, with all bands and valleys, is 5.70 mₑ. At the edge's own wavevector, the next band lies 0.41 eV lower. Among the states within 0.1 eV of the edge, that vertical distance falls to about 0.23 eV.", "The remaining notes are on the crystal's structure and ground state.", "Its volume ends 6% smaller than in the measured structure from which it began. The calculation leaves out thermal and zero-point expansion."], "on_the_method": {"known_error": "We have no test on crystals of molecules or on bands as narrow as its electrons' and holes', whose masses depend strongly on the functional, and whose real carriers often hop as small polarons."}}, "run_times": {"this_property": ["r²SCAN+rVV10 single point with band energies, 5 runs (56 atoms, 18 k-points): from 20 s (bands at 32 k-points) to 61 s (bands at 292 k-points) on 16 vCPUs (Intel Xeon), summing to 3.8 min.", "BoltzTraP2, band interpolation and Boltzmann transport (56 atoms, 6 bands, 337 irreducible k-points): 4 s on 4 vCPUs (AMD EPYC).", "Together these used 61 vCPU-minutes."]}}